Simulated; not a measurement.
{"formula": "BiCuSnSe3", "space_group": "P2_1/m", "property": "orbital make-up of the electronic states", "method": {"name": "r²SCAN+rVV10, with Löwdin's projections of the states", "program": "our DFT code", "known_error": "In our tests on 61 crystals, our DFT code and VASP agreed within 0.05 eV on a centre and 1 point on a share nine times in ten, but another choice of orbitals often changes a share by 10 to 60% of itself, and typically moves a centre by 0.1 eV, or by 0.3 for an early metal's d and 0.7 for a metal's p."}, "notes": ["Our DFT code projects the states on free atoms' orbitals, made orthogonal by Löwdin's method, and our own script averages over energy, so counts and shares are approximate.", "A shell's centre is the mean energy of the middle 80% of its filled states, over all its element's atoms, and its marks are the means around their 10% and 90% points. Its count includes its share of the bonds, so a formally empty shell has one too.", "Energies are from the valence-band top, and states are counted down to −12 eV, or −17 for Bi 6s, Bi 6p, Sn 5s, Sn 5p and Se 4p. A shell may have gaps between its marks, so its centre is a mean and needn't be a level. Weight in a distant band can pull a mark far out, and the centre too.", "The shares of the highest filled and the lowest empty state are means over any states that are degenerate with them. Those within 0.3 eV can differ, since a flatter band nearby can outweigh that state.", "The rest of the states lies in shells that aren't named, such as most elements' outer s, or in no orbital, as between the atoms. Most metals' empty p shells aren't projected on, so their neighbours' counts and shares take in part of that weight.", "These states are calculated without spin–orbit coupling, which would split Bi 6p, Se 4p and Sn 5p, and could mix or swap the make-up of the band edges.", "The remaining notes are on the crystal's structure and ground state.", "The ground state's two gaps alone don't show whether spin–orbit coupling has inverted the bands.", "r²SCAN+rVV10 puts Cu's and Ag's filled d levels too high, so such a compound's gap is typically 0.6 to 1.1 eV too narrow, and can close.", "With spin–orbit coupling a gap in r²SCAN+rVV10 is usually too narrow, unless the bands are inverted, so it needn't be nearer the real one than the gap without."], "structure": {"cell": {"a": 8.346, "b": 4.06, "c": 9.086, "beta": 100.94}, "sites": [["Bi", "2e", 0.1676, 0.25, 0.1506], ["Cu", "2e", 0.57, 0.25, 0.5718], ["Sn", "2e", 0.6737, 0.25, 0.2706], ["Se", "2e", 0.0812, 0.25, 0.8291], ["Se", "2e", 0.2675, 0.25, 0.4839], ["Se", "2e", 0.5828, 0.25, 0.851]], "relaxed_in": "r²SCAN+rVV10", "starting_structure": "a calculated one from the Alexandria database"}, "values": {"filled_shells": {"Bi 6s": {"electrons_per_atom": 2.0, "centre_eV": -10.76, "lower_mark_eV": -14.2, "upper_mark_eV": -3.9}, "Bi 6p": {"electrons_per_atom": 2.3, "centre_eV": null, "lower_mark_eV": null, "upper_mark_eV": -1.9}, "Cu 3d": {"electrons_per_atom": 9.8, "centre_eV": -2.25, "lower_mark_eV": -3.7, "upper_mark_eV": -1.0}, "Sn 5s": {"electrons_per_atom": 1.9, "centre_eV": -6.08, "lower_mark_eV": -8.6, "upper_mark_eV": -1.2}, "Sn 5p": {"electrons_per_atom": 1.7, "centre_eV": null, "lower_mark_eV": null, "upper_mark_eV": -1.3}, "Se 4p": {"electrons_per_atom": 4.6, "centre_eV": -3.0, "lower_mark_eV": -5.8, "upper_mark_eV": -0.8}}, "shares_within_0.3_eV_of_the_valence_band_top_percent": {"Se 4p": 54, "Cu 3d": 29, "Sn 5s": 6, "Sn 5p": 4, "Bi 6p": 3, "Bi 6s": 2, "the rest": 2}, "shares_within_0.3_eV_of_the_conduction_band_bottom_percent": {"Sn 5p": 36, "Bi 6p": 35, "Se 4p": 12, "Cu 3d": 3, "Sn 5s": 1, "the rest": 14}, "shares_of_the_highest_filled_state_percent": {"Se 4p": 61, "Cu 3d": 24, "Sn 5s": 8, "Bi 6s": 4, "Bi 6p": 1, "Sn 5p": 1, "the rest": 2}, "shares_of_the_lowest_empty_state_percent": {"Sn 5p": 40, "Bi 6p": 37, "Se 4p": 8, "Cu 3d": 3, "the rest": 13}}, "ground_state": {"method": "r²SCAN+rVV10", "program": "our DFT code", "energy_above_hull_meV_per_atom": 68, "magnetic_order": "none"}, "notes_on_the_results": {"notes": ["Part of Bi 6p lies far down, among the s bands, which pull its lower mark down to −11.7 eV, and can pull its centre too, which comes out at −4.56 eV, so neither is given as a value.", "Part of Sn 5p lies far down, among the s bands, which pull its lower mark down to −12.5 eV, and can pull its centre too, which comes out at −4.41 eV, so neither is given as a value."]}, "run_times": {"this_property": ["Our DFT code, r²SCAN+rVV10 single point with density of states (12 atoms, 112 k-points, 686-point k-mesh for the density of states): 42 s on 16 vCPUs (AMD EPYC)."]}}